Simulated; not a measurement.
{"formula": "Nb3Ir", "space_group": "Pm-3n", "property": "relaxed structure and ground state", "method": {"name": "optB88-vdW", "program": "VASP 6.6.1", "in_general": "The crystal is relaxed with density functional theory in VASP, a plane-wave PAW code, using optB88-vdW, a nonlocal van der Waals functional, with spin. DFT starts from a learned potential's guess (PET-MAD or PET-OMat) where that lies near the starting structure, and from the starting structure too where the guess goes far. A few collinear magnetic orders are tried wherever a moment survives, and the relaxation keeps the starting symmetry unless such an order lowers it. All this is at 0 K, for perfectly ordered crystals, without zero-point energy, spin–orbit coupling or a Hubbard U. VASP gives the energies, forces and stresses, and our own optimiser moves the atoms and the cell, with the stress corrected for the finite cutoff."}, "structure": {"cell": {"a": 5.163}, "sites": [["Nb", "6c", 0.25, 0, 0.5], ["Ir", "2a", 0, 0, 0]], "relaxed_in": "optB88-vdW", "starting_structure": "a measured one from the Crystallography Open Database", "before_relaxation": {"space_group": "Pm-3n", "cell": {"a": 5.131}, "sites": [["Nb", "6c", 0.25, 0, 0.5], ["Ir", "2a", 0, 0, 0]]}}, "values": {"volume_Å3_per_atom": 17.21, "density_g_per_cm3": 11.36, "formation_energy_eV_per_atom": -0.432, "band_gap_eV": 0.0, "magnetic_order": "none"}, "measured": ["Measured at an unlisted temperature: a = 5.131 Å (Geller et al., Journal of the American Chemical Society 77, 1502, 1955; COD 4124664). The relaxed volume is 1.9% larger."], "notes_on_the_results": {"notes": ["Relaxed Nb₃Ir: space group Pm-3n, 8 atoms in the primitive cell, 17.21 Å³ per atom, 11.36 g/cm³", "Neighbours: Nb has 10 Nb (2 at 2.58 and 8 at 3.16 Å) and 4 Ir at 2.89 Å. Ir has 12 Nb at 2.89 Å [icosahedron].", "Formation energy: −0.432 eV per atom, from bcc Nb (space group Im-3m) and fcc Ir (space group Fm-3m).", "Magnetism: no moments. No lower state came from starting with parallel or opposed spins.", "Band gap (optB88-vdW): none, so it is a metal. The density of states at the Fermi level, averaged over about 0.1 eV, is 0.71 per eV per atom."]}, "run_times": {"this_calculation": ["VASP, optB88-vdW single point, 8 runs (8 atoms): from 27 s (32 k-points, spin-polarised, light settings) to 2.1 min (256 k-points, light settings) on 16 vCPUs, summing to 10 min.", "VASP, optB88-vdW single point (16 atoms, 128 k-points, spin-polarised, light settings): 4.3 min on 32 vCPUs (AMD EPYC).", "The learned potential PET-OMat, finite-difference Hessian to precondition DFT's relaxation (8 atoms): 7 s on 4 vCPUs (Intel Xeon).", "VASP, optB88-vdW relaxation (8 atoms, 128 k-points, 3 steps): 1.8 min on 16 vCPUs (Intel Xeon).", "VASP, optB88-vdW single point with band energies (8 atoms, 500 k-points, bands at 44 k-points): 87 s on 16 vCPUs (Intel Xeon).", "Together these used 5.9 vCPU-hours."]}}